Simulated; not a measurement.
{"formula": "BaCu2S2", "space_group": "I4/mmm", "property": "Raman spectrum", "method": {"name": "harmonic modes at Γ, from force constants, Born charges and Raman tensors by perturbation theory in r²SCAN, with Placzek's formula for a powder's areas at 532 nm and 300 K, off resonance", "program": "The DFT code, with our own scripts for the modes, their symmetries and their areas", "known_error": "In our tests on 40 insulators, half of 110 measured Raman lines were met within 1.4%, and nine in ten within 7%; the line of largest area was the one that is measured strongest in 8 of 10 crystals (whose spectra we took from memory), and no efficiency was set against a measured one."}, "notes": ["Strongest means of largest area. Widths aren't calculated, and a narrow line may stand taller.", "Only a few kinds of bond are examined in naming a mode's motion, so it may also stretch others.", "The remaining notes are on the crystal's structure and ground state.", "A real form can lie above another if it is made at high pressure or temperature. DFT can also misrank two forms, as r²SCAN puts rutile above anatase, and hcp Co above bcc.", "r²SCAN puts Cu's and Ag's filled d levels too high, so such a compound's gap is typically 0.6 to 1.1 eV too narrow, and can close."], "caution": "Some of these results are doubtful; see the notes after them.", "values": {"lines_allowed_by_symmetry": 4, "strongest_line_cm-1": 82, "strongest_line_percent_of_area": 48, "strongest_line_efficiency_1e-9_per_cm_per_sr": 8200, "total_efficiency_1e-9_per_cm_per_sr": 17000, "lines": [{"frequency_cm-1": 82, "symmetry": "Eg", "area_percent_of_strongest": 100, "kinetic_energy_and_motion": "Cu 85%, S 15%"}, {"frequency_cm-1": 94, "symmetry": "B1g", "area_percent_of_strongest": 45, "kinetic_energy_and_motion": "Cu 100%"}, {"frequency_cm-1": 230, "symmetry": "Eg", "area_percent_of_strongest": 13, "kinetic_energy_and_motion": "S 85%, Cu 15%; stretches Cu–S"}, {"frequency_cm-1": 296, "symmetry": "A1g", "area_percent_of_strongest": 51, "kinetic_energy_and_motion": "S 100%; stretches Cu–S"}], "optical_modes_by_where_symmetry_allows_them": {"Raman": "A1g + B1g + 2Eg", "infrared": "2A2u + 2Eu"}, "mean_electronic_permittivity": 8.38}, "structure": {"cell": {"a": 3.888, "c": 12.639}, "sites": [["Ba", "2a", 0, 0, 0], ["Cu", "4d", 0, 0.5, 0.25], ["S", "4e", 0, 0, 0.3599]], "relaxed_in": "r²SCAN", "starting_structure": "a calculated one from the Materials Project"}, "ground_state": {"method": "r²SCAN", "program": "dft", "energy_above_hull_meV_per_atom": 19, "magnetic_order": "none"}, "notes_on_the_results": {"notes": ["With a least direct gap of only 0.74 eV in r²SCAN, the Raman strengths are rough, and in our test a gap of 1.2 eV gave ZnO the wrong strongest line. They grow fast as a gap narrows, so any error in the gap shows in them, and a laser of 2.33 eV that is near the real gap, or above it, gives other strengths, by resonance.", "A separate calculation of its harmonic spectrum, by frozen waves, found no imaginary mode at its own wavevectors.", "The remaining notes are on the crystal's structure and ground state.", "The crystal lies 19 meV per atom above another structure of this formula, one from our own calculations in space group P2_1/c.", "Another structure of this formula, a measured one (COD 1521193) in space group Pnma, lies 9 meV per atom below the crystal."]}, "run_times": {"this_property": ["r²SCAN DFPT Γ-point phonons, permittivity and Born charges with their ground state (5 atoms, 400 k-points, 2,025-point k-mesh for the density and further k-points of its own for the field's response): 40 s on 16 vCPUs (AMD EPYC).", "r²SCAN DFPT Raman tensors and χ⁽²⁾ with their ground state (5 atoms, 6×6×6 k-mesh, 19×19×19 k-mesh for the density and further k-points of its own for the field's response): 6.4 min on 16 vCPUs (Intel Xeon).", "Together these used 1.9 vCPU-hours."]}}